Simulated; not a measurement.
{"formula": "Cu2HgSiS4", "space_group": "Pmn2_1", "property": "barrier to an ion's migration", "of": {"ion": "Cu", "charge": 1, "mechanism": "interstitial", "path": "the easiest"}, "method": {"name": "HSE06 in a supercell, on paths from nudged elastic bands in the learned potential PET-MAD", "program": "The DFT code, with UPET 0.3.1 and ASE 3.30 for the paths", "known_error": "In our tests on 21 barriers of charged defects in insulators, nearly all of them vacancies, HSE06 missed the measured one by 0.16 eV on average and was too low in 17, where r²SCAN missed by 0.13 eV."}, "notes": ["The barrier is the least energy, above the lowest form of one isolated interstitial, at which the hops that were found join into an endless path. The energy to make the interstitial, its binding to other defects, and zero-point motion are left out.", "The supercell has 64 atoms and repeats every 11.8 Å, with the crystal's lattice held. The interstitial is made by adding Cu⁺, against a uniform background charge, so no polaron goes with it. The lattice is r²SCAN's, and HSE06's own could give another barrier. The potential has no notion of charge, so its own energies may be those of another charge.", "The potential's own figures, the hops' lengths and the size corrections come from structures that the learned potential PET-MAD relaxed and DFT didn't. The potential was trained on r²SCAN, and has no notion of charge.", "Each energy has its own size correction, for the strain between the defect and its periodic copies, which the potential finds in a cell of 256 atoms.", "HSE06 samples the supercell's whole zone with a mesh of 4 k-points.", "The search follows a limited number of forms and hops, and can miss a lower path.", "Fixed settings of the search for hops, unless a run says otherwise: BFGS relaxes the defect's forms to 0.015 eV/Å or for 150 steps, whichever comes first. Each hop is first relaxed halfway along, in up to 5 of the roomiest ways past the atoms in between. Only hops that may bear on a barrier, and a few more, get a band, by one of those ways. Another way gets one only if its middle lies below that band's top, so a lower way can be missed. A band starts with 5 to 9 images between its ends, and has springs of 1 eV/Å² and the improved tangent. FIRE moves it to 0.3 eV/Å or for 25 steps, and then, with its top image climbing and looser limits for the others, to 0.04 eV/Å or for 80 steps. A band that passes a resting place is split there. A top image that hasn't settled is then moved on its own, by BFGS. A hop is given up if its ends relax to other places, if over 0.12 eV/Å is left on its top image, or if an atom jumps over 2.2 Å between images. In a larger cell BFGS relaxes each form and saddle to 0.01 eV/Å or for 110 steps, with a saddle kept from moving along its band. Any band still running 120 minutes into the search is stopped, and so is any relaxation at 180 minutes.", "Fixed settings of DFT's correction of a hop: it takes up to 10 quasi-Newton steps, which start from the potential's force constants and move no atom over 0.2 Å. They end once the next is predicted to change the energy by under 0.02 eV, or 0.06 after the last that is allowed, and that change is added. A saddle whose first forces reach 0.15 eV/Å (rms) is also tested by a step off it, if any step is left. HSE06 takes its own such steps after the semilocal functional's, from that one's geometry and force constants wherever it has settled the cell.", "The values leave out spin–orbit coupling.", "The remaining notes are on the crystal's structure and ground state.", "r²SCAN puts Cu's and Ag's filled d levels too high, so such a compound's gap is typically 0.6 to 1.1 eV too narrow, and can close."], "values": {"barrier_eV": 0.25, "path_crosses_the_crystal": "along c", "hops_calculated_in_DFT": [{"between": "form B and form C", "length_Å": 1.39, "saddle_above_the_lowest_form_eV": 0.22}, {"between": "form B and form C", "atoms_move_by_Å": [2.25, 1.92], "saddle_above_the_lowest_form_eV": 0.25}], "energy_above_the_lowest_form_eV": {"form A": 0.0, "form B": 0.08, "form C": 0.21}, "neighbours_of_the_ion_that_moves_farthest": {"at_the_limiting_saddle": "3 S at 2.25 to 2.37 Å, 1 more S at 2.68 Å and 1 Hg at 2.88 Å", "nearest_other_atom_there": "Cu at 2.48 Å", "nearest_S_there_had_they_not_moved": "2.14 to 2.34 Å"}, "size_correction_in_the_barrier_eV": -0.01, "by_the_learned_potential_alone": {"barrier_eV": 0.3, "energies_along_the_limiting_hop_without_size_correction_eV": [0.12, 0.17, 0.24, 0.31, 0.31, 0.28, 0.19], "limiting_hop_bows_by_Å": 0.4}}, "structure": {"cell": {"a": 7.609, "b": 6.447, "c": 6.266}, "sites": [["Cu", "4b", 0.2489, 0.1734, 0], ["Hg", "2a", 0, 0.3478, 0.4948], ["Si", "2a", 0, 0.6813, 0.0055], ["S", "2a", 0, 0.3576, 0.0893], ["S", "2a", 0, 0.7116, 0.6647], ["S", "4b", 0.2228, 0.8407, 0.1362]], "relaxed_in": "r²SCAN", "starting_structure": "a calculated one from the Materials Project"}, "ground_state": {"method": "r²SCAN", "program": "dft", "energy_above_hull_meV_per_atom": 0, "magnetic_order": "none"}, "notes_on_the_results": {"notes": ["As the potential relaxes it, without DFT, the interstitial can rest in several forms. Form A is at (0.32, 0.54, 0.15), with 2 S at 2.19 Å and 1 Hg at 2.59 Å. Form B, which is 0.11 eV higher, is at (0.17, 0.26, 0.33), with 2 S at 2.18 Å and 1 Hg at 2.53 Å. Form C, which is 0.22 eV higher, is at (0.25, 0.07, 0.32), with 2 S at 2.19 Å, 1 more S at 2.60 Å and 1 Si at 2.83 Å. Form D, which is 0.27 eV higher, is at (0.00, 0.06, 0.62), with 3 S at 2.26 to 2.34 Å and 1 Hg at 2.55 Å.", "For comparison, r²SCAN by the DFT code puts the limiting saddle 0.31 eV above the same form of the interstitial, with the same correction for the cell's size, where HSE06 has 0.25. r²SCAN's forces were already small for the interstitial and the saddle, which it left as the potential had relaxed them.", "On the interstitial as the potential had relaxed it, HSE06 found forces of 0.23 eV/Å (rms), and took 1 step, which moved atoms by up to 0.09 Å. On the saddle as the potential had relaxed it, HSE06 found forces of 0.23 eV/Å (rms), and took 4 steps, which moved atoms by up to 0.61 Å.", "Of 23 candidate hops, the potential has a finished band for 20. With no correction for the cell's size, it has the limiting hop's top at 0.31 eV. The lowest hops that this calculation left to the potential are one from form A to form C, in which 2 atoms move together, by 2.59 and 1.92 Å, with its top at 0.34 eV; one from form A to form B, of 2.39 Å, at 0.35 eV; one from form B to form B, of 2.60 Å along a, at 0.38 eV. Those with no finished band include one from form C to form D, in which 2 atoms move, by 2.52 and 1.92 Å, whose roughly relaxed middle lies at 0.54 eV.", "HSE06's barrier was sought only for the easiest path. In the semilocal functional, the easiest path takes 0.31 eV, and joining hops into one network in all three directions takes 0.42 eV, by a calculation that rests partly on structures which only the potential relaxed.", "In the supercell the potential has 0.31 eV for the saddle that limits its own easiest path, and on the same structures, with no atom moved, a second potential, PET-OMat, has 0.27 eV."]}, "run_times": {"this_property": ["HSE06 single point, 15 runs: from 32 s (16 atoms, 36 k-points) to 4.2 min (65 atoms, 4 k-points, charged cell) on 16 vCPUs, summing to 31 min.", "r²SCAN single point (16 atoms, 36 k-points): 12 s on 4 vCPUs (AMD EPYC).", "r²SCAN single point, 6 runs (65 atoms, 4 k-points, charged cell): 12 to 17 s each on 16 vCPUs (AMD EPYC), summing to 84 s.", "The learned potential PET-MAD, relaxations and nudged elastic bands for an interstitial's hops, then single points of the smaller cell in PET-OMat (65 atoms, at least 20 paths, minima and saddles relaxed again with 257 atoms): 12 min on 16 vCPUs (Intel Xeon).", "The learned potential PET-MAD, finite-difference Hessian to precondition DFT's steps, 5 runs (65 atoms): 45 to 48 s each on 4 vCPUs (AMD EPYC), summing to 3.9 min.", "Together these used 12 vCPU-hours."]}}